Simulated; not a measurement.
{"material": "Pca2₁ HfO₂(100) on Im-3m Mo(100)", "what": "A dielectric film's permittivity, and the inverse capacitance of its ideal interface, calculated in r²SCAN+rVV10", "check_against_measurements": "The interface capacitance from this method failed its check against measurements, so it is only an ideal, abrupt interface's and shouldn't be taken for a real device's. On six measured capacitors it did worse than guessing, being about 60 m²/F too low for two of amorphous Al₂O₃, for which sapphire stood in, and from 7 too low to 9 too high for the others. The permittivities were far better than guessing, but also missed the bars that were set beforehand: the static one through a few crystals with soft modes, and the electronic one narrowly.", "cell": {"method": "Both lattices are from r²SCAN+rVV10 in VASP, and the electrode is strained to fit the film. This is the pair's smallest fit, whose faces needn't be those that would grow. The learned potential PET-MAD, with D3's dispersion, relaxed 32 placings and chose the endings and how the two lie. r²SCAN+rVV10 in our DFT code then relaxed the stack to 0.01 eV/Å, within any symmetry that it nearly had, and with the electrode's last 3 Å held where that potential left it. The DFT runs have no spin. It wasn't searched for unstable modes, and nothing tests whether the two would react.", "film": {"bulk_lattice_lengths_A": [5.223, 5.015, 5.037], "atoms": 108, "thickness_between_outer_atoms_A": 23.2, "plane_at_the_interface_before_relaxing": "2 O"}, "electrode": {"bulk_lattice_lengths_A": [3.149, 3.149, 3.149], "atoms": 35, "thickness_between_outer_atoms_A": 9.2, "plane_at_the_interface_before_relaxing": "5 Mo", "strain_in_the_plane": "+1.2% and +0.7%"}, "shortest_distance_across": "2.02 Å, from the electrode's Mo to the film's O"}, "definitions": "The permittivity is along the film's normal. For a film of thickness t, 1/C per area is t/(ε ε₀) plus this one interface's inverse capacitance, and a capacitor's other interface adds its own. t counts from where the film would begin if all its atoms had the density of its middle, and each Å by which that plane is moved into the film adds 11.29/ε m²/F. A negative value only means that the film acts thinner than t. The added oxide thickness is the same quantity in Å of SiO₂. The electrode's imperfect screening is included. A small part of that, the Fermi level's rise within its bands, was worked out from its levels outside the program. Here t counts from 1.34 Å above the electrode's highest atom. Our DFT code's own output counts t from the input's dielectric_boundary, midway between the two sides, and lacks that small part, so it prints another value.", "with_relaxed_ions": {"method": "r²SCAN+rVV10, on 4×4 k-points with 0.15 eV of Gaussian smearing. A charged sheet over the film draws in 3×10¹² electrons per cm², and the values come from a straight line through the potential's change in the film. The ions relax in its field, at 0 K, with the film free along its normal and in shear but clamped in its plane. Constant forces cancel those that the first relaxation left.", "program": "Our DFT code (PAW, 500 eV)", "known_error": "The permittivity was a median of 4% from measurements at room temperature, on 39 crystals, but four of the five measured above 30 came out 18 to 110% too high. The inverse capacitance failed its check, and in trials on about 40 stacks a thicker film, a tighter relaxation or an electrode's finer k-mesh moved it by up to 0.8 m²/F, but for one that then fell into another structure.", "errors_from_the_lines_bend_and_any_leak_alone": {"permittivity": 0.06, "inverse_capacitance_m2_per_F": 0.02}, "static_permittivity": 18.5, "inverse_interface_capacitance_m2_per_F": -0.1, "added_oxide_thickness_A": 0.0}, "with_frozen_ions": {"method": "r²SCAN+rVV10, on 4×4 k-points with 0.15 eV of Gaussian smearing. A charged sheet over the film draws in 3×10¹² electrons per cm², and the values come from a straight line through the potential's change in the film. The ions are frozen.", "program": "Our DFT code (PAW, 500 eV)", "known_error": "The permittivity was 5% too high on average, against 36 measured crystals. This inverse capacitance wasn't compared with measurements. A k-mesh twice as fine moved it by up to 0.3 m²/F on ten electrodes. VASP repeated it within 0.5 on five of the six stacks that had a value in both codes.", "errors_from_the_lines_bend_and_any_leak_alone": {"permittivity": 0.02, "inverse_capacitance_m2_per_F": 0.1}, "electronic_permittivity": 4.63, "inverse_interface_capacitance_m2_per_F": -0.9, "added_oxide_thickness_A": -0.3}, "bulk_crystal": {"method": "The dielectric response of the film's bulk crystal in r²SCAN+rVV10, along the film's normal, at 0 K and in a fixed cell", "program": "our DFT code", "known_error": "Against measurements, the electronic value was 5% too high on average (41 crystals). The static one was a median of 5% off (43), but up to 60% too high where a mode is soft, and over three times too high in rutile.", "pressure_at_this_lattice_GPa": 0.8, "static_permittivity": 18.5, "electronic_permittivity": 4.67}, "structure": {"about": "As relaxed above. The first 108 atoms are the film's.", "cell_in_the_plane_A": [[5.015, 5.037], [-5.015, 5.037]], "symbols": "O O Hf Hf O O O O Hf Hf O O O O Hf Hf O O O O Hf Hf O O O O Hf Hf O O O O Hf Hf O O O O Hf Hf O O O O Hf Hf O O O O Hf Hf O O O O Hf Hf O O O O Hf Hf O O O O Hf Hf O O O O Hf Hf O O O O Hf Hf O O O O Hf Hf O O O O Hf Hf O O O O Hf Hf O O O O Hf Hf O O Mo Mo Mo Mo Mo Mo Mo Mo Mo Mo Mo Mo Mo Mo Mo Mo Mo Mo Mo Mo Mo Mo Mo Mo Mo Mo Mo Mo Mo Mo Mo Mo Mo Mo Mo", "positions_A": "0.08 8.90 39.94; -2.49 6.21 39.75; 1.26 2.58 39.01; -1.16 5.03 38.83; 2.78 3.48 38.13; 0.15 1.32 37.90; 0.17 3.82 37.35; -2.20 5.92 37.02; -1.14 7.60 36.42; -3.77 5.06 36.11; 2.25 3.33 35.52; -0.11 6.34 35.13; -0.13 8.85 34.78; -2.78 5.81 34.34; 1.22 2.56 33.79; -1.13 5.06 33.46; 2.89 3.28 32.91; 0.23 1.29 32.44; 0.24 3.81 32.19; -2.12 5.78 31.70; -1.12 7.59 31.17; -3.80 5.07 30.83; 2.20 3.26 30.30; -0.15 6.33 29.79; -0.15 8.84 29.59; -2.81 5.77 29.07; 1.21 2.55 28.54; -1.12 5.07 28.21; 2.91 3.25 27.68; 0.24 1.29 27.17; 0.24 3.81 26.96; -2.11 5.77 26.45; -1.12 7.59 25.92; -3.80 5.07 25.59; 2.21 3.26 25.04; -0.15 6.33 24.55; -0.16 8.84 24.34; -2.79 5.78 23.83; 1.22 2.54 23.30; -1.12 5.08 22.95; 2.88 3.26 22.36; 0.21 1.27 22.02; 0.25 3.79 21.65; -2.12 5.80 21.17; -1.06 7.57 20.67; -3.79 5.03 20.34; 2.42 3.36 19.55; -0.10 6.25 19.35; -0.07 8.81 19.10; -2.90 5.84 18.42; 0.60 2.07 17.81; -1.12 5.22 17.69; 1.84 3.26 16.74; -0.52 0.61 17.05; 0.08 3.86 39.94; 2.53 6.21 39.75; 1.26 7.62 39.01; 3.85 5.03 38.83; -2.24 3.48 38.13; 0.15 6.36 37.90; 0.17 8.86 37.35; 2.81 5.92 37.02; -1.14 2.56 36.42; 1.24 5.06 36.11; -2.77 3.33 35.52; -0.11 1.30 35.13; -0.13 3.81 34.78; 2.23 5.81 34.34; 1.22 7.59 33.79; 3.89 5.06 33.46; -2.12 3.28 32.91; 0.23 6.33 32.44; 0.24 8.84 32.20; 2.90 5.78 31.70; -1.12 2.55 31.17; 1.22 5.07 30.83; -2.81 3.26 30.30; -0.15 1.29 29.79; -0.15 3.81 29.59; 2.20 5.77 29.07; 1.22 7.59 28.54; 3.89 5.07 28.21; -2.11 3.25 27.68; 0.24 6.33 27.16; 0.25 8.85 26.97; 2.90 5.77 26.46; -1.12 2.55 25.92; 1.22 5.07 25.59; -2.82 3.25 25.06; -0.14 1.29 24.57; -0.14 3.81 24.32; 2.21 5.78 23.84; 1.21 7.58 23.31; 3.87 5.06 22.97; -2.12 3.28 22.44; 0.23 6.32 21.94; 0.26 8.84 21.73; 2.85 5.79 21.21; -1.15 2.54 20.71; 1.25 4.98 20.26; -2.77 3.25 19.76; -0.09 1.30 19.55; -0.16 3.77 18.88; 2.17 5.72 18.47; 1.31 7.50 18.02; 3.36 4.17 17.78; -2.17 3.51 17.17; -0.64 7.36 17.16; -2.91 6.61 6.00; -3.91 4.59 7.33; -2.90 6.60 8.98; -3.90 4.58 10.51; -2.90 6.61 12.06; -3.89 4.60 13.67; -2.92 6.94 15.06; 4.11 5.60 6.00; 3.12 3.58 7.33; 4.12 5.60 8.98; 3.12 3.58 10.49; 4.13 5.61 12.04; 3.17 3.62 13.61; 4.22 5.62 15.05; -1.91 3.58 6.00; 2.11 6.60 7.33; -1.90 3.58 8.98; 2.12 6.60 10.51; -1.91 3.58 12.05; 2.16 6.60 13.65; -2.01 3.56 15.14; 0.10 7.61 6.00; -0.90 5.59 7.33; 0.11 7.61 8.98; -0.90 5.59 10.51; 0.11 7.60 12.10; -0.96 5.54 13.65; 0.08 7.21 15.19; 1.10 4.59 6.00; 0.11 2.57 7.33; 1.11 4.59 8.98; 0.11 2.58 10.51; 1.11 4.60 12.10; 0.09 2.58 13.66; 1.11 4.72 15.23"}, "run_times": ["structure search with the learned potential PET-MAD and D3 (143 atoms): 351 s on 16 vCPUs (AMD EPYC).", "r²SCAN+rVV10 relaxation of the stack in our DFT code (143 atoms): 1,200 s on 32 vCPUs (AMD EPYC).", "r²SCAN+rVV10 gating of the stack with frozen ions in our DFT code (143 atoms): 750 s on 32 vCPUs (AMD EPYC).", "r²SCAN+rVV10 gating of the stack with relaxed ions in our DFT code (143 atoms): 4,169 s on 60 vCPUs (Intel Xeon).", "r²SCAN+rVV10 dielectric response of the bulk crystal in our DFT code (12 atoms): 57 s on 16 vCPUs (AMD EPYC)."]}